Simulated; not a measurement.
{"material": "amorphous In₂O₃", "defect": "Mg in place of In", "method": "These results are calculated by density functional theory, in the hybrid HSE06 unless a key names another functional. The film is modelled by 6 periodic cells, with no surface, which were chosen from 8 for a low energy and a wide gap. First the learned potential PET-MAD-S 1.6 quenched them from the melt at about 60 K/ps, with springs to keep hot anions from pairing. r²SCAN then aged each by keeping whichever of over 100 local disturbances lowered it, and r²SCAN+rVV10 relaxed it to zero stress. Plain r²SCAN then relaxed its atoms once more. Each site is a random In atom of a cell. The film only relaxes about the defect, and isn't melted or annealed with it, so an impurity that was there during growth may be bonded otherwise. Our plane-wave PAW DFT code relaxed each charge at fixed volume and spin, first in r²SCAN (500 eV) from distorted starts and from the neighbouring charges' structures, and then in HSE06 (450 eV) from the best of those, at the k-point (¼, ¼, ¼), with Γ too for the band edges. Spin–orbit coupling and zero-point motion are left out. Charged cells have Kumagai and Oba's correction, and vertical levels that of Gake et al., both in our own code, with the film's dielectric constants from perturbation theory in r²SCAN, at Γ in one to three of its cells.", "known_error": "In our tests, mostly on vacancies, H and main-group guests in oxides and nitrides, a site's thermodynamic level in HSE06 moved by 0.05 eV in VASP at the same structures (root mean square), by 0.2 in a cell four times as large, and by 0.2 with 60% more starts, which moved a mean of six sites by 0.1. Most hardly moved, and a few by 1 eV or more. Those starts moved HSE06's vertical levels by 0.4 eV, and formation energies in both HSE06 and r²SCAN by 0.2, apart from two sites in Si₃N₄. Where we compared them, HSE06's gaps of such cells lay from about 1.5 eV under measured ones (SiO₂ and AlN) to about 1 over (Nb₂O₅), so whether a level near an edge is in a real film's gap isn't settled.", "check_against_measurements": "In HSE06, eleven vertical levels in amorphous oxides were 0.9 eV from measured absorption, photoemission and detrapping energies (root mean square), which misses our bar of 0.6, though an absorption also has the attraction that these leave out. The error in a change was 1.2 eV, against 2.1 for predicting none. HSE06's thermodynamic levels in two silicate glasses failed against redox potentials in melts: under 80% of pairs were in order, and changes were worse than predicting none. A melt compensates each charge and these cells don't, and the errors follow the defect's charge, by about 1 eV for each unit.", "definitions": "A level is the Fermi level at which two relaxed charges are equal in energy, whatever barrier lies between them. A vertical level keeps the atoms of its first charge, and has no attraction between electron and hole. Each method's edges are its own highest filled and lowest empty levels of the same cell with nothing added. They can be tail states, and they and the film's own traps can lie on the miscoordinated atoms that a fast quench leaves. U is the level at which a charge gains an electron less that at which it loses one. It is given only at sites where every carrier is on or beside the defect, and the spin on the Mg changes in both steps with no bond between anions made or broken, so its mean needn't be the difference of the mean levels. A carrier counts as spread if under about half of it lies in a sphere of 15 atoms' volume. So small a cell can't hold a shallow, hydrogen-like state. A state with no unpaired electron is spin-restricted. Each method has its own state of each charge, which is the lowest that it found, except that one with a spread carrier has to be 0.7 eV lower to count, and one with a carrier trapped elsewhere 0.5 eV. Charges that weren't tried can be lower, as the film itself can trap further carriers. A bond is any contact within 0.45 Å of the covalent radii's sum that no third atom bridges at over 80°. Formation energies have the Fermi level at the method's own valence edge, and exchange atoms with hcp Mg and tetragonal In. They leave out what the glass itself gained, where undoing the defect shows a gain. If the Mg held all the change, its formal valence would be the charge plus 3.", "charges_tried": ["0", "−1"], "sites": 6, "levels": [{"charges": "0/−1", "above_valence_edge_in_hse06_ev": {"mean": 0.95, "standard_deviation": 0.22, "sites": 6}, "below_conduction_edge_in_hse06_ev": {"mean": 1.17, "standard_deviation": 0.24, "sites": 6}, "above_valence_edge_by_site_in_hse06_ev": [0.63, 1.13, 1.22, 0.8, 1.07, 0.87], "above_valence_edge_where_all_carriers_are_on_or_beside_the_defect_in_hse06_ev": {"mean": 0.93, "standard_deviation": 0.24, "sites": 5}, "above_valence_edge_in_r2scan_ev": {"mean": 0.22, "standard_deviation": 0.2, "sites": 6}, "notes_on_hse06": ["At 5 of the 6 sites the spin changes on the atoms beside the Mg, and hardly on the Mg itself.", "At 1 of the 6 sites a carrier lies mainly on the film's atoms beyond the defect's first neighbours at charge 0, in a trap that the film has anyway or that the defect made."]}], "vertical_levels": [{"from_charge": "0", "to_charge": "−1", "above_valence_edge_in_hse06_ev": {"mean": 2.55, "standard_deviation": 0.39, "sites": 5}, "below_conduction_edge_in_hse06_ev": {"mean": -0.44, "standard_deviation": 0.42, "sites": 5}, "above_valence_edge_by_site_in_hse06_ev": [2.12, 2.82, 3.02, 2.18, null, 2.6], "notes_on_hse06": ["At 4 of the 6 sites it lies within the conduction band.", "At 1 of the 6 sites there is no value, as a carrier lay away from the defect, the orbital nearest the gap wasn't the defect's, the changed state wasn't found on it, or a calculation failed. The mean leaves such sites out."]}], "states_in_hse06": [{"charge": "0", "sites_by_where_its_carriers_lie": {"on or beside the defect": 5, "some trapped elsewhere in the film": 1}, "sites_where_it_is_the_lowest_of_the_charges_tried_somewhere_in_the_gap": 6, "sites_by_unpaired_electrons": {"1": 6}, "sites_by_element_with_most_spin": {"O": 6}, "the_guests_spin_and_bonds_are_of": "the 5 of these sites with no carrier elsewhere", "spin_on_the_added_Mg_where_the_state_has_unpaired_electrons": {"mean": 0.0, "standard_deviation": 0.0, "sites": 5}, "bonds_of_the_added_Mg": {"O": {"mean_number": 5.2, "mean_length_angstrom": 2.07}}, "formation_energy_in_r2scan_ev": {"mean": -0.48, "standard_deviation": 0.31, "sites": 6}}, {"charge": "−1", "sites_where_it_is_the_lowest_of_the_charges_tried_somewhere_in_the_gap": 6, "sites_by_unpaired_electrons": {"0": 6}, "bonds_of_the_added_Mg": {"O": {"mean_number": 5.3, "mean_length_angstrom": 2.1}}, "formation_energy_in_r2scan_ev": {"mean": -0.26, "standard_deviation": 0.26, "sites": 6}}], "film": {"cells": 6, "atoms_in_a_cell": {"In": 42, "O": 63}, "atoms_of_all_its_cells_by_number_of_bonds_in_r2scan": {"In": {"4": 3, "5": 90, "6": 153, "7": 6}, "O": {"3": 90, "4": 288}}, "density_in_r2scan_rvv10_g_per_cm3": 7.04, "static_dielectric_constant_in_r2scan": 15.31, "electronic_dielectric_constant_in_r2scan": 4.63, "gap_in_hse06_ev": 2.12, "gap_in_r2scan_ev": 1.12, "cells_found_to_trap_one_hole_stably_with_nothing_added_in_hse06": "6 of 6", "level_of_that_hole_above_valence_edge_in_hse06_ev": {"mean": 0.68, "standard_deviation": 0.09, "sites": 6}, "cells_found_to_trap_one_electron_stably_with_nothing_added_in_hse06": "0 of 6"}, "run_times": ["a batch of r²SCAN relaxations in our DFT code, 55 runs (105 atoms): 16 to 1,112 s each on 16 vCPUs (AMD EPYC).", "a batch of r²SCAN single points in our DFT code, 6 runs (105 atoms): 11 to 14 s each on 16 vCPUs (AMD EPYC).", "a batch of HSE06 relaxations in our DFT code, 27 runs (105 atoms): 77 to 2,750 s each on 16 vCPUs (AMD EPYC).", "a batch of HSE06 single points in our DFT code, 11 runs (105 atoms): 35 to 114 s each on 16 vCPUs (AMD EPYC)."]}